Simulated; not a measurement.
{"formula": "Ba4PtAu", "space_group": "P4/mmm", "property": "relaxed structure and formation energy", "method": {"name": "r²SCAN", "program": "our DFT code", "known_error": "On alloys and other crystals with few anions or none in our tests, it missed measured formation enthalpies by 0.05 eV per atom and volumes by 1.5% on average. Its competing phases and elements may have used any of our builds. Put on one zero, their energies agreed within 0.13 meV per atom in nine of ten, but about one magnetic run in fifty ended in another state."}, "notes": ["A learned potential took the relaxation's first steps, and DFT finished it. No distortion of lower symmetry was looked for, except any that an order of spins or orbitals brings, so the crystal may be unstable against one.", "The values with spin–orbit coupling rest on a further run, with no atom moved. All the others leave it out. In our tests on six compounds, our DFT code and VASP differed by 0.01 eV per atom on average in the coupling's effect on the formation energy.", "The hull is built from a list of measured and predicted phases of these elements, in the same method. Most of those were relaxed by a learned potential and then loosely by DFT, which in a few left the potential's cell as it was.", "In our tests the cohesive energies of 22 transition metals missed by 0.4 eV per atom on average, and a compound carries its elements' errors in proportion.", "The states at the Fermi level are averaged over about 0.1 eV.", "The formation energy is relative to bcc Ba, fcc Pt and fcc Au.", "Our list of phases has no other structure of this formula, so none was compared."], "structure": {"cell": {"a": 5.503, "c": 7.798}, "sites": [["Ba", "4i", 0, 0.5, 0.2415], ["Pt", "1a", 0, 0, 0], ["Au", "1d", 0.5, 0.5, 0.5]], "relaxed_in": "r²SCAN", "before_relaxation": {"source": "a calculated one from the Alexandria database", "space_group": "P4/mmm", "cell": {"a": 5.571, "c": 7.884}, "sites": [["Ba", "4i", 0, 0.5, 0.2418], ["Pt", "1a", 0, 0, 0], ["Au", "1d", 0.5, 0.5, 0.5]]}}, "values": {"formation_energy_eV_per_atom": -0.613, "energy_above_hull_meV_per_atom": 36, "cohesive_energy_eV_per_atom": 3.49, "band_gap_eV": 0.0, "states_at_fermi_level_per_eV_per_atom": 0.54, "unenhanced_sommerfeld_coefficient_mJ_per_K2_per_mol_of_atoms": 1.28, "density_g_per_cm3": 6.62, "volume_Å3_per_atom": 39.35, "magnetic_order": "none", "formation_energy_with_spin_orbit_eV_per_atom": -0.596, "band_gap_with_spin_orbit_eV": 0.0, "states_at_fermi_level_with_spin_orbit_per_eV_per_atom": 0.59, "dimensions_of_bonding": 3, "is_polar": false, "nearest_neighbours_Å": {"Ba–Pt": 3.33, "Ba–Au": 3.41}, "neighbours": {"Ba": "2 Pt at 3.33 Å, 2 Au at 3.41 Å and 6 Ba (1 at 3.77, 4 at 3.89 and 1 at 4.03 Å)", "Pt": "8 Ba at 3.33 Å [cube]", "Au": "8 Ba at 3.41 Å [cube]"}, "lowest_mixture_of_other_formulas": [{"formula": "Ba3Pt", "space_group": "R-3", "share_of_atoms": 0.667, "formation_energy_eV_per_atom": -0.579, "structure_is_from": "our own calculations"}, {"formula": "BaAu", "space_group": "Pnma", "share_of_atoms": 0.333, "formation_energy_eV_per_atom": -0.789, "structure_is_from": "the Materials Project"}], "energy_above_that_mixture_meV_per_atom": 36}, "notes_on_the_results": {"notes": ["No lower state came from starting with parallel spins."]}, "run_times": {"relaxation_and_ground_state": ["The learned potential PET-MAD, first guess at the structure, which DFT may not use (6 atoms): 12 s on 4 vCPUs (AMD EPYC).", "Our DFT code, r²SCAN single point, 4 runs (6 atoms): from 11 s (150 k-points, light settings) to 25 s (150 k-points, spin-polarised, light settings) on 4 vCPUs (Intel Xeon), summing to 73 s.", "Our DFT code, r²SCAN relaxation (6 atoms, 150 k-points, 5 steps): 21 s on 4 vCPUs (Intel Xeon).", "Our DFT code, r²SCAN relaxation (6 atoms, 392 k-points, 4 steps): 6 s on 16 vCPUs (Intel Xeon).", "Our DFT code, r²SCAN single point with band energies (6 atoms, 245 k-points, bands at 100 k-points): 34 s on 4 vCPUs (Intel Xeon).", "Our DFT code, r²SCAN single point with density of states (6 atoms, 72 k-points, 576-point k-mesh for the density of states): 21 s on 4 vCPUs (Intel Xeon).", "Our DFT code, r²SCAN+SOC single point with density of states (6 atoms, 72 k-points, 576-point k-mesh for the density of states): 20 s on 16 vCPUs (Intel Xeon).", "Together these used 18 vCPU-minutes."]}}